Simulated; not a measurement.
{"formula": "AlAs", "space_group": "F-43m", "property": "relaxed structure and ground state", "method": {"name": "r²SCAN+D4", "program": "dft", "in_general": "The crystal is relaxed with density functional theory in a plane-wave PAW code, using r²SCAN+D4, with spin. That is r²SCAN, a meta-GGA functional, with the D4 correction for dispersion forces. DFT starts from a learned potential's guess (PET-MAD or PET-OMat) where that lies near the starting structure, and from the starting structure too where the guess goes far. A few collinear magnetic orders are tried wherever a moment survives, and the relaxation keeps the starting symmetry unless such an order lowers it. All this is at 0 K, for perfectly ordered crystals, without zero-point energy, spin–orbit coupling or a Hubbard U. D4 adds an attraction between pairs of atoms, whose strength goes by their elements, their numbers of neighbours and their estimated charges, and a term for triples. For many elements the pairs' strength can change abruptly with the number of neighbours, which put steps of up to 40 meV per atom in the energies of their measured crystals as we scaled the cells. Such steps turned up with Be, Na, Mg, K, Ca, Cr, Mn, Fe, Co, Ni, Rb, Sr, Tc, Ru, Pd, In, Sn, Cs, Ba, Eu, Re, Os, Tl and Pb, though seldom with some of them. Smaller ones, of up to about 7 meV per atom, also turned up with some of the other elements, most often Mo and W."}, "structure": {"cell": {"a": 5.66}, "sites": [["Al", "4a", 0, 0, 0], ["As", "4c", 0.25, 0.25, 0.25]], "relaxed_in": "r²SCAN+D4", "starting_structure": "a measured one from the Crystallography Open Database", "before_relaxation": {"space_group": "F-43m", "cell": {"a": 5.661}, "sites": [["Al", "4a", 0, 0, 0], ["As", "4c", 0.25, 0.25, 0.25]]}}, "values": {"volume_Å3_per_atom": 22.66, "density_g_per_cm3": 3.73, "formation_energy_eV_per_atom": -0.613, "band_gap_eV": 1.8, "least_direct_gap_eV": 2.71, "magnetic_order": "none"}, "measured": ["Measured at an unlisted temperature: a = 5.661 Å (Leszczynski et al., Crystal Research and Technology 27, 97, 1992; COD 1540257). The relaxed volume is 0.1% smaller."], "notes_on_the_results": {"notes": ["Relaxed AlAs: space group F-43m, 2 atoms in the primitive cell, 22.66 Å³ per atom, 3.73 g/cm³", "Neighbours: Al has 4 As at 2.45 Å [AlAs₄ tetrahedron]. As has 4 Al at 2.45 Å.", "Formation energy: −0.613 eV per atom, from fcc Al (space group Fm-3m) and grey As (space group R-3m).", "Magnetism: no moments survive from a start with parallel spins.", "Band gap (r²SCAN+D4): 1.80 eV, indirect, from Γ to X. The least direct gap is 2.71 eV, at Γ."]}, "run_times": {"this_calculation": ["r²SCAN+D4 single point, 2 runs (2 atoms): 1 s (9×9×9 k-mesh) and 2 s (6×6×6 k-mesh, spin-polarised) on 4 vCPUs (Intel Xeon).", "r²SCAN+D4 relaxation (2 atoms, 6×6×6 k-mesh, 4 steps): 2 s on 4 vCPUs (Intel Xeon).", "r²SCAN+D4 single point with band energies, 4 runs (2 atoms, 6×6×6 k-mesh): from 1 s (bands at 52 k-points) to 2 s (bands at 11 k-points) on 4 vCPUs (Intel Xeon), summing to 5 s.", "Together these used 40 vCPU-seconds."]}}